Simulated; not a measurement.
{"formula": "WFe3", "space_group": "Immm", "property": "band gap", "method": {"name": "HSE06, without phonons or spin–orbit coupling", "program": "dft", "known_error": "In our tests HSE06 closed several narrow gaps, of up to 0.3 eV, and an optical one of 0.75 eV. A zero can also be false where the real crystal has a lower symmetry."}, "notes": ["The remaining notes are on the crystal's structure and ground state.", "r²SCAN puts the magnetic metals Cr, Fe and Co too low in energy beside many of their compounds, so one that has been made can seem unstable, most of all where that element is among its competing phases.", "r²SCAN can give a metal moments that are too large, or that the real one lacks, and can choose the wrong order."], "values": {"band_gap_eV": 0.0}, "structure": {"cell": {"a": 2.972, "b": 4.109, "c": 8.201}, "sites": [["W", "2a", 0, 0, 0], ["Fe", "2c", 0.5, 0.5, 0], ["Fe", "4j", 0.5, 0, 0.2544]], "relaxed_in": "r²SCAN", "starting_structure": "a calculated one from the Alexandria database"}, "ground_state": {"method": "r²SCAN", "program": "dft", "energy_above_hull_meV_per_atom": 126, "band_gap_eV": 0.0, "band_gap_with_spin_orbit_eV": 0.0, "magnetic_order": "ferrimagnetic"}, "notes_on_the_results": {"notes": ["Neither spin has a gap at the Fermi level in HSE06."]}, "run_times": {"this_property": ["HSE06 single point with band energies (4 atoms, 384 k-points, bands at 7 k-points, spin-polarised): 32 s on 16 vCPUs (Intel Xeon).", "HSE06 single point (4 atoms, 384 k-points, spin-polarised): 34 s on 16 vCPUs (Intel Xeon).", "Together these used 18 vCPU-minutes."]}}